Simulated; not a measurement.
{"material": "HfO2 with Gd on 12.5% of the cation sites, Si on 6.25% of the cation sites and compensating vacancies on 3.12% of the O sites, stress-free", "series": ["Fluorite oxides with 4 Gd on cation sites, 2 Si on cation sites and 2 anion vacancies, in a cell of 32 formula units, stress-free: the host changes", "HfO2 with 4 X on cation sites, 2 Si on cation sites and 2 anion vacancies, in a cell of 32 formula units, stress-free: the element X changes", "HfO2 with 2n Gd on cation sites, n Si on cation sites and n anion vacancies, in a cell of 32 formula units, stress-free: the number n changes", "HfO2 with 4 Gd on cation sites, 2 X on cation sites and 2 anion vacancies, in a cell of 32 formula units, stress-free: the element X changes"], "method": "Plane-wave PAW DFT in our DFT code, with static nuclei, in a neutral periodic cell of 32 formula units, Hf26Gd4Si2O62. Structures were searched with the learned potential PET-MAD, which also proposed the steps, and relaxed on r²SCAN+rVV10's forces at the k-point (¼, ¼, ¼). Values in r²SCAN, PBEsol and LDA are each relaxed again in that functional, on its own lattice, and HSE06's are single points on the r²SCAN+rVV10 structures. Energies, gaps and charges are taken on four k-points that include Γ, after a search for lower electronic states, which also tries spin in the main method, and in the others if the gap is narrow. A gap is between the last filled and the first empty level there, a defect's included. The smooth cutoff is centred at 570 eV, or 510 eV in HSE06. The cell's edges are free and its angles held. The polar phase's long axis is a, its polar and spacer layers alternate along b, and its polar axis is c. Space groups are those of the pure oxides. The starting state was tested for a plateau by relaxing its atoms further, towards 0.001 eV/Å, and then its cell if they moved, and any fall of over 0.5 meV per formula unit was kept. The reversed states and any minimum on a route weren't tested so. The cations are in one fixed quasi-random arrangement. The 4f shell of Gd is held in the core. Coordinations are Hoppe's effective ones, with their weighted bond lengths. The dopants' and vacancies' sites aren't searched again in the reversed state, so it can differ in energy. Uniform reversal is a climbing elastic band on which the rows of anions along c are held in step, as is the ions' net shift along a and b. The atoms are otherwise free. A barrier is its top over the starting state. That top wasn't tested for a second unstable direction, so a lower way may lie beside it. The polarisation is half the charge that a reversal moves along c, by Berry phases. Those phases, and the images' and the reversed state's energies, are at (¼, ¼, ¼). The steepest slope is the field along c at which the band's own path would run downhill throughout. Nothing is relaxed in a field, so it only estimates the intrinsic coercive field. Real films switch by nuclei and moving walls, at lower fields. The free path holds no atoms, and its barrier depends on the cell's size. It was searched with PET-MAD, on which its way between the saddles rests. The other methods have only the saddle that is highest in the main one.", "known_errors": ["The checks against measurements give mean differences, for r²SCAN+rVV10 unless another method is named. Our marks were set beforehand. A value's is in brackets, and changes between compositions or stresses have to be within 50% of their size, with 80% going the right way.", "The polarisation by the tetragonal route, against spontaneous ones inferred from Y-doped HfO2 films: 12% off on 3 values (mark 20%). This met our marks.", "That polarisation, against √3 times the remanent one of (111) HfO2 films with Ce, Y or Zr: 2.1 times as large on 5 values (mark 20%); the changes are 46% off; 2 of 2 go the right way. This missed our marks. A remanent value counts only the part of a film that is polar and switches.", "The steepest slope of a uniform reversal's energy against its polarisation, on the route where it's least, against the coercive fields along c of (111) HfO2 films with Ce, Y or Zr: 7.7 times as large on 5 values (mark 50%). This missed our marks. Films switch by nuclei and moving walls.", "Barriers have no measured values. Other dopants weren't checked, nor the effects of vacancies or strain.", "VASP's r²SCAN+rVV10 differs by 4% on 22 barriers (of 74 meV per formula unit on average).", "In undoped crystals, on 24 barriers (of 106 meV per formula unit on average), the differences from the RPA are 5% for r²SCAN+rVV10, 7% for r²SCAN, 5% for PBEsol, 9% for LDA and 12% for HSE06.", "The free path is searched twice, the second time harder, and the lower sound one is kept. ", "Our DFT code warns that the Berry phases' mesh is coarse, but 2×2×4 k-points changed 15 polarisations by 0.3% at most.", "Another quasi-random arrangement of the dopants changed 48 uniform barriers by 11% on average, and 37 meV per formula unit at most."], "doubts": ["Some of these results are doubtful; see the notes after them."], "starting_state": {"r²SCAN+rVV10": {"a_b_c_A": [5.283, 5.07, 5.108], "volume_per_cation_site_A3": 34.2, "by_element": {"Gd": {"coordination": 6.8, "bond_A": 2.318, "bader_charge_e": 2.22}, "Hf": {"coordination": 6.2, "bond_A": 2.113, "bader_charge_e": 2.72}, "Si": {"coordination": 4.0, "bond_A": 1.66, "bader_charge_e": 3.3}, "O": {"coordination": 2.9, "bond_A": 2.064, "bader_charge_e": -1.39}}, "mean_anion_shifts_from_fluorite_A": {"tetragonal_along_a": 0.325, "polar_along_c": 0.194, "antipolar_along_c": 0.217}}, "gap_eV": {"r²SCAN+rVV10": 4.44, "HSE06": 5.57}}, "uniform_reversal": {"by the tetragonal structure": {"motion": "The threefold oxygens go back through their fluorite sites, and the same layers end polar.", "barrier_meV_per_formula_unit": {"r²SCAN+rVV10": 67.8, "r²SCAN": 79.6, "PBEsol": 58.8, "LDA": 74.4, "HSE06": 78.8}, "polarisation_uC_per_cm2": {"r²SCAN+rVV10": 37.1, "r²SCAN": 33.5, "PBEsol": 37.3, "LDA": 41.3}, "reversed_state's_energy_meV_per_formula_unit": {"r²SCAN+rVV10": 18.8, "r²SCAN": 17.7, "PBEsol": 15.7, "LDA": 20.3}, "no_field": "In r²SCAN+rVV10, r²SCAN, PBEsol and LDA the band takes another way, or is too irregular for one.", "r²SCAN+rVV10": {"tetragonal_minimum": "a distorted one, in which only 31% of the Hf and Zr that could have eight bonds keep them", "note": "A structure on the way lies below both polar states, so they're only metastable against it.", "anions'_mean_travel_against_the_cations_A": 0.422, "effective_charge_of_an_anion_over_that_travel_e": -1.94, "images": {"charge_switched_uC_per_cm2": [0.0, 5.5, 12.6, 18.3, 25.5, 32.8, 39.3, 37.2, 35.1, 34.8, 35.7, 36.0, 38.3, 40.2, 42.5, 45.1, 48.1, 52.2, 56.6, 60.9, 64.8, 67.1, 72.2, 70.4, 72.0, 74.2], "energy_meV_per_formula_unit": [0.0, 4.4, 9.3, 6.1, -3.0, -18.5, -25.5, -22.8, -15.6, -1.0, 29.7, 54.3, 67.8, 61.2, 48.6, 43.6, 41.5, 40.5, 41.3, 45.8, 52.2, 54.1, 44.5, 40.2, 22.5, 18.8], "largest_force_left_eV_per_A": 0.08}}, "top": {"r²SCAN+rVV10": {"a_b_c_A": [5.126, 5.125, 5.089], "volume_per_cation_site_A3": 33.42, "by_element": {"Gd": {"coordination": 7.2, "bond_A": 2.324, "bader_charge_e": 2.21}, "Hf": {"coordination": 6.5, "bond_A": 2.132, "bader_charge_e": 2.73}, "Si": {"coordination": 3.9, "bond_A": 1.694, "bader_charge_e": 3.27}, "O": {"coordination": 3.2, "bond_A": 2.093, "bader_charge_e": -1.39}}, "mean_anion_shifts_from_fluorite_A": {"tetragonal_along_a": 0.171, "polar_along_c": -0.018, "antipolar_along_c": 0.013}}, "gap_eV": {"r²SCAN+rVV10": 4.24, "HSE06": 5.34}}}, "with the layers changing roles": {"motion": "The spacer layers turn polar as the polar ones turn into spacers. Halfway is the Pbcn structure, or the tetragonal one where the antipolar shift vanishes.", "no_band_to_a_reversed_state": "In r²SCAN+rVV10 the reversed state relaxed to a structure nearer to the tetragonal phase. It ended 0.39 Å rms from the pure tetragonal phase, with 4 atoms over 0.7 Å from its sites, and 20% of the way to the polar phase."}, "across the cation planes": {"motion": "The threefold oxygens go on through a plane of cations, by the Pbcm structure. That moves charge the opposite way to the other two routes.", "barrier_meV_per_formula_unit": {"r²SCAN+rVV10": 191.6, "r²SCAN": 207.8, "PBEsol": 184.4, "LDA": 173.3, "HSE06": 218.5}, "polarisation_uC_per_cm2": {"r²SCAN+rVV10": 75.7, "r²SCAN": 78.1, "PBEsol": 75.5, "LDA": 74.3}, "steepest_slope_as_a_field_there_and_back_MV_per_cm": {"r²SCAN+rVV10": [22.4, 29.4], "r²SCAN": [23.6, 31.2], "PBEsol": [21.1, 29.1], "LDA": [22.8, 31.3]}, "reversed_state's_energy_meV_per_formula_unit": {"r²SCAN+rVV10": 32.5, "r²SCAN": 33.8, "PBEsol": 29.2, "LDA": 30.7}, "r²SCAN+rVV10": {"anions'_mean_travel_against_the_cations_A": 0.829, "effective_charge_of_an_anion_over_that_travel_e": -2.01, "images": {"charge_switched_uC_per_cm2": [0.0, 8.1, 16.7, 27.5, 39.1, 52.7, 68.4, 85.5, 98.5, 113.1, 126.5, 137.1, 143.8, 151.4], "energy_meV_per_formula_unit": [0.0, 7.4, 39.4, 78.7, 121.5, 157.7, 179.8, 191.6, 183.2, 158.5, 121.2, 70.2, 51.9, 32.5], "largest_force_left_eV_per_A": 0.08}}, "top": {"r²SCAN+rVV10": {"a_b_c_A": [5.298, 5.025, 5.036], "volume_per_cation_site_A3": 33.52, "by_element": {"Gd": {"coordination": 6.9, "bond_A": 2.319, "bader_charge_e": 2.2}, "Hf": {"coordination": 6.0, "bond_A": 2.112, "bader_charge_e": 2.71}, "Si": {"coordination": 4.0, "bond_A": 1.658, "bader_charge_e": 3.29}, "O": {"coordination": 2.8, "bond_A": 2.055, "bader_charge_e": -1.38}}, "mean_anion_shifts_from_fluorite_A": {"tetragonal_along_a": 0.364, "polar_along_c": 0.654, "antipolar_along_c": 0.634}}, "gap_eV": {"r²SCAN+rVV10": 4.09, "HSE06": 5.15}}}}, "easiest_uniform_route": {"r²SCAN+rVV10": "by the tetragonal structure", "r²SCAN": "by the tetragonal structure", "PBEsol": "by the tetragonal structure", "LDA": "by the tetragonal structure", "HSE06": "by the tetragonal structure"}, "lowest_free_path_found": {"search": "PET-MAD relaxed 8 paths, towards 2 reversed states. The one that was kept, by its r²SCAN+rVV10 top, began as the route by the tetragonal structure, taken as a moving front. It has 6 high summits in PET-MAD, of which r²SCAN+rVV10 refined 2.", "barrier_meV_per_formula_unit": {"r²SCAN+rVV10": 22.4, "r²SCAN": 22.0, "PBEsol": 18.7, "LDA": 22.7, "HSE06": 21.0}, "PET-MAD": {"deepest_well_on_the_way_under_both_polar_states_meV_per_formula_unit": 54}, "r²SCAN+rVV10": {"barrier_eV_per_cell": 0.72, "barrier_over_the_lowest_uniform_one": 0.33, "rows_of_oxygen_at_the_top": {"under a fifth of the way": 0, "on their way": 2, "over four fifths of the way": 6}}, "top": {"r²SCAN+rVV10": {"a_b_c_A": [5.279, 5.068, 5.128], "volume_per_cation_site_A3": 34.3, "by_element": {"Gd": {"coordination": 6.7, "bond_A": 2.313, "bader_charge_e": 2.22}, "Hf": {"coordination": 6.3, "bond_A": 2.115, "bader_charge_e": 2.72}, "Si": {"coordination": 4.0, "bond_A": 1.645, "bader_charge_e": 3.3}, "O": {"coordination": 3.0, "bond_A": 2.071, "bader_charge_e": -1.39}}, "mean_anion_shifts_from_fluorite_A": {"tetragonal_along_a": 0.306, "polar_along_c": -0.196, "antipolar_along_c": -0.255}}, "gap_eV": {"r²SCAN+rVV10": 4.43, "HSE06": 5.55}}}, "changes": {"from": "HfO2, stress-free", "the barrier to uniform reversal by the tetragonal structure, in meV per formula unit": {"r²SCAN+rVV10": -17.8, "r²SCAN": -5.0, "PBEsol": -21.0, "LDA": -4.5, "HSE06": -1.4, "methods_agree_on_the_sign": "too close to tell"}, "the barrier to uniform reversal across the cation planes, in meV per formula unit": {"r²SCAN+rVV10": 23.9, "r²SCAN": 25.8, "PBEsol": 13.9, "LDA": 7.1, "HSE06": 18.4, "methods_agree_on_the_sign": "yes"}, "the barrier on the lowest free path found, in meV per formula unit": {"r²SCAN+rVV10": -38.5, "r²SCAN": -43.4, "PBEsol": -41.3, "LDA": -37.0, "methods_agree_on_the_sign": "yes", "note": "The two paths lead to different reversed states, by different routes, which the methods can rank differently."}, "the polarisation that reverses by the tetragonal structure, in μC/cm²": {"r²SCAN+rVV10": -16.8, "r²SCAN": -18.7, "PBEsol": -17.1, "LDA": -15.6, "methods_agree_on_the_sign": "yes"}, "the polarisation that reverses across the cation planes, in μC/cm²": {"r²SCAN+rVV10": 7.5, "r²SCAN": 8.8, "PBEsol": 7.8, "LDA": 6.9, "methods_agree_on_the_sign": "yes"}}, "r²SCAN+rVV10_structure_at_the_top_by_the_tetragonal_structure": {"cell_A": [[10.251, 0.0, 0.0], [0.0, 10.25, 0.0], [0.0, 0.0, 10.178]], "fractional_positions": {"Gd": "0.0102 0.9786 0.0164; 0.4954 0.4911 0.5206; 0.4931 0.7485 0.7544; 0.7578 0.4968 0.2607", "Hf": "0.0000 0.0036 0.5050; 0.9957 0.2365 0.2574; 0.0151 0.2370 0.7683; 0.0022 0.4957 0.0050; 0.9784 0.5048 0.5212; 0.9963 0.7519 0.2653; 0.0059 0.7592 0.7480; 0.2693 0.0174 0.2775; 0.2720 0.0054 0.7847; 0.2484 0.2510 0.0256; 0.2594 0.2301 0.5431; 0.2293 0.5118 0.7450; 0.2551 0.7425 0.0013; 0.2559 0.7699 0.5105; 0.5185 0.9987 0.0123; 0.5182 0.9988 0.5053; 0.4943 0.2628 0.7951; 0.5030 0.5244 0.0054; 0.5115 0.7422 0.2626; 0.7463 0.9973 0.2578; 0.7536 0.9961 0.7522; 0.7671 0.2297 0.9978; 0.7505 0.2396 0.5060; 0.7481 0.4944 0.7710; 0.7475 0.7515 0.0012; 0.7401 0.7425 0.5211", "Si": "0.2279 0.5169 0.2636; 0.4601 0.3158 0.2761", "O": "0.1432 0.1119 0.1542; 0.1141 0.1569 0.4087; 0.1502 0.1121 0.6555; 0.1310 0.1350 0.9002; 0.1454 0.3643 0.1846; 0.1005 0.3652 0.6194; 0.1451 0.3778 0.8901; 0.2047 0.5711 0.1093; 0.1089 0.5691 0.3604; 0.1221 0.6236 0.6164; 0.1040 0.6284 0.8767; 0.1282 0.8214 0.1352; 0.1460 0.8877 0.3812; 0.1078 0.8676 0.6203; 0.1458 0.8710 0.8724; 0.3866 0.2062 0.1843; 0.3645 0.1122 0.4232; 0.4039 0.1310 0.6648; 0.3726 0.1217 0.9203; 0.3323 0.3817 0.3625; 0.3481 0.3704 0.6630; 0.3949 0.3636 0.9394; 0.4277 0.6910 0.0857; 0.3416 0.6244 0.3226; 0.3604 0.6307 0.6118; 0.3548 0.6023 0.8684; 0.3709 0.9396 0.1375; 0.4005 0.8616 0.3893; 0.3535 0.8907 0.6324; 0.3866 0.8757 0.8952; 0.6461 0.1223 0.1108; 0.6174 0.0943 0.3682; 0.6566 0.1103 0.6131; 0.6234 0.1276 0.8623; 0.5180 0.4241 0.1769; 0.5866 0.3287 0.3859; 0.6052 0.3652 0.6717; 0.6469 0.3791 0.9262; 0.6567 0.6292 0.1312; 0.6107 0.6195 0.3886; 0.6407 0.6152 0.6378; 0.6201 0.6246 0.8834; 0.6170 0.8756 0.1416; 0.6497 0.8582 0.3868; 0.6202 0.8747 0.6353; 0.6424 0.8863 0.8929; 0.8864 0.1115 0.1447; 0.8627 0.1273 0.3877; 0.9008 0.1362 0.6338; 0.8752 0.1119 0.8796; 0.8752 0.3546 0.1181; 0.9092 0.3702 0.3814; 0.8343 0.3913 0.6109; 0.8961 0.3649 0.8641; 0.9347 0.5996 0.1565; 0.8708 0.6386 0.4046; 0.8818 0.6246 0.6608; 0.8560 0.5995 0.9170; 0.8657 0.8451 0.1334; 0.9019 0.8940 0.3670; 0.8647 0.8821 0.6165; 0.8804 0.8550 0.8661"}}, "notes_on_the_results": {"doubts": ["The cell that is listed as the polar phase is strongly distorted, and lies 33% of the way to the tetragonal phase. The other energies count from it.", "On the route by the tetragonal structure, in r²SCAN+rVV10, r²SCAN, PBEsol and LDA, an atom ends on another site than its own, as when it fills a vacancy. That hop is part of the route's energies and of the charge that it moves.", "In PET-MAD the free path passes through a structure 54 meV per formula unit below both polar states. The barrier that is given counts from the start, and the climb out of that structure is larger."]}, "run_times": ["tighter r²SCAN+rVV10 relaxations of the phases in our DFT code, 12 runs (94 atoms): 73 to 588 s each on 8 vCPUs (AMD EPYC, Intel Xeon).", "one route's r²SCAN+rVV10 relaxations and elastic bands in our DFT code, with starts and steps from PET-MAD, 4 runs (94 atoms): 1,532 to 12,881 s each on 8 vCPUs (AMD EPYC, Intel Xeon).", "a search for paths with PET-MAD, and its r²SCAN+rVV10 saddles in our DFT code, 2 runs (94 atoms): 1,048 to 2,950 s each on 16 vCPUs (AMD EPYC, Intel Xeon).", "r²SCAN+rVV10 single points in our DFT code, with a search for lower electronic states and Bader charges (94 atoms): 1,604 s on 8 vCPUs (AMD EPYC).", "the phases, bands and saddle relaxed again in r²SCAN, in our DFT code, with steps from PET-MAD (94 atoms): 8,982 s on 8 vCPUs (Intel Xeon).", "tighter r²SCAN relaxations of the phases in our DFT code (94 atoms): 329 s on 8 vCPUs (AMD EPYC 9755).", "r²SCAN single points in our DFT code, with a search for lower electronic states (94 atoms): 786 s on 8 vCPUs (AMD EPYC 9755).", "the phases, bands and saddle relaxed again in PBEsol, in our DFT code, with steps from PET-MAD (94 atoms): 4,544 s on 8 vCPUs (Intel Xeon).", "tighter PBEsol relaxations of the phases in our DFT code (94 atoms): 202 s on 8 vCPUs (AMD EPYC).", "PBEsol single points in our DFT code, with a search for lower electronic states (94 atoms): 412 s on 8 vCPUs (AMD EPYC).", "the phases, bands and saddle relaxed again in LDA, in our DFT code, with steps from PET-MAD (94 atoms): 6,943 s on 8 vCPUs (Intel Xeon).", "tighter LDA relaxations of the phases in our DFT code (94 atoms): 145 s on 8 vCPUs (AMD EPYC).", "LDA single points in our DFT code, with a search for lower electronic states (94 atoms): 341 s on 8 vCPUs (AMD EPYC).", "HSE06 single points in our DFT code, with a search for lower electronic states (94 atoms): 68 s on one H100.", "r²SCAN+rVV10 single points in our DFT code, with a search for lower electronic states and Berry phases (94 atoms): 4,183 s on 8 vCPUs (Intel Xeon).", "r²SCAN single points in our DFT code, with a search for lower electronic states and Berry phases (94 atoms): 3,255 s on 8 vCPUs (AMD EPYC 9755).", "PBEsol single points in our DFT code, with a search for lower electronic states and Berry phases (94 atoms): 1,334 s on 8 vCPUs (AMD EPYC).", "LDA single points in our DFT code, with a search for lower electronic states and Berry phases (94 atoms): 1,181 s on 8 vCPUs (AMD EPYC).", "r²SCAN+rVV10 single points in our DFT code, with a search for lower electronic states, 2 runs (94 atoms): 281 to 416 s each on 8 vCPUs (AMD EPYC, AMD EPYC 9755)."]}